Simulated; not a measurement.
{"material": "amorphous SiO₂/largely crystalline HfO₂ with an oxide layer of 75% B and 25% In", "family": "dipole layers between amorphous silica and largely crystalline hafnia", "design": {"dopant": "B", "codopant": "In", "share": 25}, "added_cations_1e14_per_cm2": {"B": 5.44, "In": 1.81}, "method": "Learned potentials made this structure. NEP89 quenched the two films, and PET-MAD relaxed them, and then, with every mass set to 25 u, melted the middle of the stack at 5000 K, held it at 3200 K for 4.5 ps, cooled it to 1400 K in 9 ps and then to 100 K, and relaxed it. r²SCAN at 500 eV (PAW, Γ point, dipole correction) then relaxed it for up to 12 steps, towards 0.12 eV/Å. Atoms tagged 0 stayed where the potentials put them, and those tagged 2 moved as one body. The undoped stacks' and crystalline oxides' values were calculated beforehand in the DFT code, with the same PAW files. A threshold shift is the vacuum step of a blank, which is the same stack with a layer of HfO₂, less this stack's.", "check_against_measurements": "This method missed its check: for six elements, differences between mean shifts were 0.32 V off, where 0.25 was allowed and predicting no change gives 0.44. That supports a large change's direction, and not its size. The other quantities are unchecked. No measured shift was compared for B. No measured shift was compared for In.", "limits": "There is no silicon channel, gate metal or fixed charge, and the layer was put at the interface by hand. The potentials have no explicit long-range electrostatics. PET-MAD's energies favour large dipoles more than r²SCAN's do, so it probably exaggerates differences between layers. The slab's free faces can set its gap. The melt's height is fixed by an assumed volume for each oxide, which the added thickness mostly repeats.", "note": "This is one small glass. Its step scatters from glass to glass by 0.6 to 1.2 V, depending on the layer, so only the mean of many is a prediction. A state's shares are as the DFT code divides it among the atoms, and another division would give other shares.", "zero_of_the_shifts": "The blank only adds HfO₂ to HfO₂, which should shift nothing, yet its vacuum step lies 0.26 ± 0.05 V from that of the stack with no layer, for an unknown cause. So the zero of these shifts is unsure by about that much, and those from the blank were mostly more negative than the measured ones. This layer's mean shift is negative from the blank and positive from the stack with no layer, so the calculation doesn't show which way it moves a threshold.", "threshold_shift_of_all_cells_V": {"mean": -0.153, "standard_error": 0.076, "cells": 126, "mean_from_the_stack_with_no_layer": 0.111}, "r2SCAN": {"vacuum_step_hafnia_less_silica_eV": -2.59, "slab_gap_eV": 2.416, "highest_filled_state_shares": {"O": 0.94, "Si": 0.03, "Hf": 0.03, "In": 0.0, "B": 0.0}, "lowest_empty_state_shares": {"O": 0.51, "Si": 0.0, "Hf": 0.06, "In": 0.39, "B": 0.04}, "threshold_shift_V": 1.535, "largest_force_left_eV_per_angstrom": 0.267, "dopants": {"B": {"effective_coordination_number": 2.95, "oxygen_bond_angstrom": 1.376, "share_of_its_oxygens_on_Si": 0.0, "share_of_its_oxygens_on_Hf": 0.73}, "In": {"effective_coordination_number": 4.23, "oxygen_bond_angstrom": 2.129, "share_of_its_oxygens_on_Si": 0.0, "share_of_its_oxygens_on_Hf": 0.75}}, "Si_O_Si_bridges": 48, "oxygens_on_one_Si": 1, "O_O_bonds": 0}, "structure_from_the_learned_potentials": {"cell_angstrom": [10.5, 10.5, 29.0], "elements": "O Si O O O Si Si Si Si O O Si O O Si O O Si O O O Si O O O O O Si Si Si O O O O O Si O Si O Si O O O Si Si O O O Si Si O O Si O Si O O O O O O Si O O Si O O O O O O Si Hf O O Hf O Hf O Hf O O Hf O Hf O O O O O Hf Hf Hf O O Hf O O O Hf O Hf O Hf O O O O Hf Hf Hf Hf O Hf O O O Hf O O O O O Hf O Hf O O O O Hf O O O O Hf O O O O O Hf O O O In O O B O O B O O O B B B B O O In O O", "tags": "00010110100001111010110111100011010001011100000110011110100001100101011122221121112222111111222122112222111122111222211221212211111221112122221111111111111111111111", "positions_angstrom": [[9.705, 2.914, 5.375], [5.353, 4.503, 6.786], [2.316, 9.972, 5.899], [6.068, 3.756, 10.695], [0.91, 6.389, 7.715], [8.965, 6.178, 12.253], [5.17, 0.005, 11.799], [0.956, 6.766, 6.116], [1.489, 7.012, 11.745], [6.154, 0.969, 7.981], [7.594, 1.298, 5.813], [10.492, 2.656, 8.525], [0.578, 3.699, 7.43], [7.571, 8.717, 10.302], [4.864, 2.711, 10.936], [1.495, 7.236, 10.132], [2.184, 10.095, 10.314], [9.18, 1.547, 6.151], [5.174, 10.102, 10.222], [6.654, 5.392, 6.406], [0.978, 3.708, 11.757], [2.217, 9.895, 11.928], [1.204, 1.643, 8.903], [3.684, 10.32, 12.487], [7.878, 7.441, 12.566], [5.454, 1.596, 11.954], [8.899, 4.523, 11.888], [7.882, 5.614, 7.412], [3.874, 9.891, 6.436], [2.011, 6.292, 8.901], [0.106, 6.612, 12.472], [6.378, 6.32, 10.007], [5.508, 2.968, 6.268], [2.517, 5.789, 12.065], [10.183, 0.298, 5.802], [0.75, 9.684, 6.365], [4.953, 0.424, 5.733], [7.758, 7.204, 9.723], [9.308, 1.839, 7.75], [2.324, 4.41, 11.214], [10.148, 0.04, 10.24], [5.039, 3.498, 15.338], [0.666, 5.363, 5.293], [6.073, 1.426, 6.415], [3.725, 6.947, 6.598], [9.153, 5.271, 6.567], [5.13, 4.514, 8.407], [2.227, 4.834, 9.626], [9.908, 3.409, 11.406], [10.303, 4.247, 6.108], [4.221, 5.457, 6.141], [9.866, 3.343, 9.797], [0.987, 0.088, 9.322], [8.883, 9.888, 12.397], [6.315, 4.786, 9.495], [3.804, 10.355, 8.0], [9.527, 1.948, 12.012], [2.442, 7.147, 5.662], [4.506, 8.368, 6.361], [0.769, 9.697, 7.998], [0.193, 8.203, 5.899], [7.664, 8.895, 11.941], [6.304, 9.614, 12.48], [7.91, 7.113, 8.062], [4.909, 0.551, 8.95], [0.938, 0.212, 12.545], [7.689, 4.542, 8.633], [4.382, 1.955, 9.582], [3.37, 6.848, 8.195], [2.053, 8.364, 12.414], [8.975, 6.544, 10.539], [9.965, 0.415, 11.81], [0.888, 6.584, 23.269], [0.88, 2.582, 21.7], [0.888, 5.107, 21.885], [4.386, 1.33, 23.281], [6.122, 3.74, 20.099], [0.412, 9.17, 16.005], [2.638, 5.434, 23.701], [9.836, 4.992, 18.44], [2.646, 8.627, 19.974], [5.018, 8.269, 14.645], [6.136, 3.993, 22.175], [6.138, 0.182, 23.707], [0.884, 1.327, 23.28], [7.884, 10.361, 21.886], [0.23, 3.398, 14.77], [4.418, 3.666, 18.163], [1.97, 10.436, 15.45], [4.688, 9.31, 17.711], [10.386, 5.326, 14.876], [4.496, 8.046, 19.366], [7.886, 6.583, 23.271], [4.383, 7.831, 21.693], [0.886, 10.362, 21.879], [5.939, 5.072, 18.42], [2.635, 2.624, 23.655], [7.881, 2.583, 21.695], [9.659, 3.63, 20.076], [2.625, 4.726, 18.023], [6.139, 7.873, 23.648], [7.885, 1.332, 23.279], [4.387, 10.358, 21.892], [2.636, 3.992, 22.179], [8.839, 5.739, 13.904], [2.663, 1.232, 19.358], [0.884, 8.646, 17.75], [3.99, 6.208, 18.577], [6.136, 9.245, 22.176], [9.635, 9.248, 22.165], [6.2, 0.17, 17.482], [0.759, 7.835, 19.533], [9.839, 1.268, 19.053], [4.387, 6.578, 23.276], [2.63, 7.876, 23.646], [9.628, 2.628, 23.657], [7.882, 7.833, 21.686], [1.02, 2.297, 19.645], [7.852, 4.158, 18.319], [9.637, 5.438, 23.699], [4.385, 5.107, 21.886], [0.884, 3.458, 17.986], [9.636, 7.878, 23.636], [4.283, 2.34, 19.657], [4.383, 2.579, 21.696], [2.635, 9.244, 22.171], [6.129, 9.171, 20.061], [7.686, 9.066, 17.729], [9.666, 9.079, 20.078], [6.005, 1.385, 19.152], [7.897, 8.132, 19.559], [9.637, 0.184, 23.697], [6.136, 5.432, 23.699], [1.206, 5.941, 18.901], [2.99, 2.772, 16.295], [7.817, 2.569, 19.503], [2.632, 0.181, 23.7], [2.606, 3.754, 20.026], [7.886, 5.11, 21.884], [0.888, 7.832, 21.682], [6.133, 2.624, 23.65], [9.634, 3.995, 22.18], [8.041, 1.352, 17.685], [10.214, 0.665, 16.738], [3.57, 3.455, 11.536], [3.918, 9.712, 15.643], [4.842, 1.218, 16.206], [0.979, 7.3, 15.215], [4.288, 2.516, 15.941], [5.962, 5.344, 16.497], [9.024, 8.75, 15.738], [2.096, 6.726, 15.77], [4.622, 5.825, 14.658], [9.313, 6.695, 19.321], [6.368, 6.796, 19.279], [5.208, 4.876, 15.474], [9.384, 1.042, 17.77], [4.402, 7.146, 15.0], [7.906, 9.214, 16.309], [2.029, 5.446, 16.186], [3.258, 7.452, 15.838], [1.183, 1.977, 15.757], [9.607, 5.497, 16.621], [6.975, 10.017, 15.755]]}, "structure_after_r2SCAN": {"cell_angstrom": [10.5, 10.5, 29.0], "elements": "O Si O O O Si Si Si Si O O Si O O Si O O Si O O O Si O O O O O Si Si Si O O O O O Si O Si O Si O O O Si Si O O O Si Si O O Si O Si O O O O O O Si O O Si O O O O O O Si Hf O O Hf O Hf O Hf O O Hf O Hf O O O O O Hf Hf Hf O O Hf O O O Hf O Hf O Hf O O O O Hf Hf Hf Hf O Hf O O O Hf O O O O O Hf O Hf O O O O Hf O O O O Hf O O O O O Hf O O O In O O B O O B O O O B B B B O O In O O", "tags": "00010110100001111010110111100011010001011100000110011110100001100101011122221121112222111111222122112222111122111222211221212211111221112122221111111111111111111111", "positions_angstrom": [[9.705, 2.914, 5.375], [5.353, 4.503, 6.786], [2.316, 9.972, 5.899], [6.11, 3.739, 10.688], [0.91, 6.389, 7.715], [8.992, 6.193, 12.272], [5.192, 0.004, 11.782], [0.956, 6.766, 6.116], [1.54, 7.027, 11.718], [6.154, 0.969, 7.981], [7.594, 1.298, 5.813], [10.492, 2.656, 8.525], [0.578, 3.699, 7.43], [7.601, 8.704, 10.285], [4.905, 2.704, 10.944], [1.457, 7.227, 10.118], [2.202, 10.123, 10.311], [9.18, 1.547, 6.151], [5.194, 10.096, 10.212], [6.654, 5.392, 6.406], [1.045, 3.635, 11.717], [2.259, 9.893, 11.914], [1.204, 1.643, 8.903], [3.707, 10.368, 12.479], [7.881, 7.437, 12.549], [5.505, 1.588, 11.961], [9.006, 4.535, 11.963], [7.882, 5.614, 7.412], [3.874, 9.891, 6.436], [2.011, 6.292, 8.901], [0.152, 6.726, 12.528], [6.405, 6.307, 10.026], [5.508, 2.968, 6.268], [2.513, 5.775, 12.052], [10.183, 0.298, 5.802], [0.75, 9.684, 6.365], [4.953, 0.424, 5.733], [7.784, 7.186, 9.722], [9.308, 1.839, 7.75], [2.363, 4.392, 11.198], [10.175, 0.037, 10.264], [5.464, 4.318, 15.428], [0.666, 5.363, 5.293], [6.073, 1.426, 6.415], [3.725, 6.947, 6.598], [9.153, 5.271, 6.567], [5.13, 4.514, 8.407], [2.25, 4.836, 9.622], [9.96, 3.392, 11.424], [10.303, 4.247, 6.108], [4.221, 5.457, 6.141], [9.853, 3.316, 9.816], [0.994, 0.09, 9.317], [8.865, 9.896, 12.387], [6.319, 4.78, 9.489], [3.804, 10.355, 8.0], [9.592, 1.937, 12.066], [2.442, 7.147, 5.662], [4.506, 8.368, 6.361], [0.769, 9.697, 7.998], [0.193, 8.203, 5.899], [7.671, 8.89, 11.917], [6.292, 9.566, 12.453], [7.91, 7.113, 8.062], [4.909, 0.551, 8.95], [0.947, 0.118, 12.595], [7.689, 4.542, 8.633], [4.385, 1.943, 9.611], [3.37, 6.848, 8.195], [2.199, 8.345, 12.347], [9.004, 6.53, 10.557], [9.987, 0.394, 11.833], [1.345, 7.431, 23.271], [1.336, 3.429, 21.703], [1.345, 5.954, 21.887], [4.843, 2.177, 23.284], [6.583, 4.612, 20.117], [0.817, 9.957, 15.928], [3.094, 6.28, 23.703], [10.282, 5.831, 18.388], [3.081, 9.445, 19.979], [5.577, 9.052, 15.043], [6.592, 4.84, 22.177], [6.595, 1.029, 23.71], [1.341, 2.174, 23.283], [8.341, 11.207, 21.889], [0.736, 4.167, 14.806], [4.902, 4.549, 18.179], [2.393, 11.269, 15.503], [5.072, 10.121, 17.784], [10.599, 5.996, 14.75], [4.937, 8.849, 19.386], [8.343, 7.43, 23.274], [4.839, 8.678, 21.696], [1.343, 11.209, 21.882], [6.42, 5.923, 18.416], [3.092, 3.471, 23.658], [8.338, 3.43, 21.698], [10.122, 4.491, 20.086], [3.072, 5.571, 17.946], [6.595, 8.72, 23.651], [8.342, 2.178, 23.282], [4.844, 11.205, 21.895], [3.093, 4.838, 22.182], [8.901, 5.846, 13.958], [3.126, 2.106, 19.37], [1.274, 9.413, 17.68], [4.448, 7.071, 18.504], [6.592, 10.092, 22.179], [10.092, 10.095, 22.168], [6.63, 0.953, 17.649], [1.205, 8.663, 19.492], [10.342, 2.093, 19.114], [4.843, 7.425, 23.278], [3.086, 8.723, 23.649], [10.085, 3.474, 23.66], [8.338, 8.68, 21.689], [1.484, 3.167, 19.657], [8.312, 4.97, 18.329], [10.094, 6.285, 23.701], [4.842, 5.954, 21.888], [1.318, 4.284, 17.973], [10.093, 8.725, 23.639], [4.731, 3.224, 19.66], [4.839, 3.426, 21.698], [3.091, 10.091, 22.174], [6.593, 10.045, 20.034], [8.1, 9.851, 17.708], [10.116, 9.911, 20.079], [6.446, 2.254, 19.235], [8.355, 8.962, 19.548], [10.094, 1.03, 23.699], [6.593, 6.278, 23.702], [1.653, 6.77, 18.868], [3.415, 3.668, 16.439], [8.283, 3.412, 19.529], [3.088, 1.028, 23.702], [3.064, 4.621, 20.03], [8.342, 5.957, 21.886], [1.345, 8.679, 21.685], [6.59, 3.471, 23.653], [10.091, 4.842, 22.182], [8.493, 2.109, 17.826], [10.643, 1.47, 16.796], [3.632, 3.476, 11.553], [4.346, 10.565, 15.745], [5.224, 2.074, 16.417], [1.194, 8.039, 15.134], [4.723, 3.374, 16.092], [6.511, 6.152, 16.498], [9.404, 9.685, 15.678], [2.376, 7.535, 15.624], [4.992, 6.646, 14.799], [9.758, 7.536, 19.278], [6.807, 7.627, 19.349], [5.681, 5.696, 15.527], [9.848, 1.828, 17.85], [4.794, 7.974, 15.105], [8.299, 10.128, 16.292], [2.468, 6.314, 16.169], [3.474, 8.363, 15.54], [1.634, 2.792, 15.897], [10.021, 6.299, 16.582], [7.368, 10.991, 15.84]]}, "run_times": ["melt and quench of 2 cells with the learned potential PET-MAD, 64 runs (164 atoms): 2,029 to 5,369 s each on 4 vCPUs (AMD EPYC, Intel Xeon).", "r²SCAN relaxation, 127 runs (164 atoms): 110 to 740 s each on 16 vCPUs (AMD EPYC, Intel Xeon).", "HSE06 single point, 4 runs (164 atoms): 589 to 679 s each on 16 vCPUs (AMD EPYC)."]}